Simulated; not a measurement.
{"formula": "KLi2AsSe4", "space_group": "I-42m", "property": "point defect", "of": {"defect": "Mn on Li's site"}, "method": {"name": "HSE06 supercell at one k-point, with the atoms held where r²SCAN+rVV10 left them after a search in PBEsol, and corrected for its size", "program": "VASP 6.6.1, with our DFT code for the band gap and the permittivities, and pydefect 0.10.1 for the correction", "known_error": "Twelve levels of V to Ni in five semiconductors, none an oxide or halide, lay 0.2 eV too near the valence band on average and up to 0.75."}, "notes": ["Charges from +4 to 0 were calculated, in a supercell of 48 atoms whose images lie 10.9 Å apart. There, at one mean-value k-point, away from Γ, VASP relaxed 29 defect structures with PBEsol, and then, with r²SCAN+rVV10, the best at each charge that the defect held. A relaxation stops, often at its first step in the second functional, once it is predicted to gain under 4 meV more in the first or 8 meV in the second, and that gain is counted. One that runs out of steps may have up to 50 meV left. The size correction (after Kumagai and Oba) uses a static permittivity of 7.4 to 8.5 by axis.", "VASP then ran HSE06 on four of the defect's structures and on the perfect cell, with the atoms held. Those are the states that were stable in r²SCAN or might become so, with any other spin that lay lowest in PBEsol but that neither of the two could hold, and the hybrid hasn't tested any other charge. The valence-band top is the perfect cell's highest level, moved by r²SCAN's step from its k-point to the true top, and the gap of 1.8 eV is HSE06's by our DFT code.", "Only the nearest neighbours are listed, so longer bonds may be left out.", "The remaining notes are on the crystal's structure and ground state.", "The gap in r²SCAN+rVV10 is typically 20 to 30% too narrow, by our tests."], "caution": "Some of these results are doubtful; see the notes after them.", "values": {"host_band_gap_eV": 1.79, "stable_charges": [1, 0], "further_charges_may_be_stable": true, "transition_levels": [{"charges": "+1/0", "above_valence_band_eV": null, "below_conduction_band_eV": null}]}, "structure": {"cell": {"a": 6.912, "c": 8.443}, "sites": [["K", "2a", 0, 0, 0], ["Li", "4d", 0, 0.5, 0.25], ["As", "2b", 0, 0, 0.5], ["Se", "8i", 0.1954, 0.1954, 0.343]], "relaxed_in": "r²SCAN+rVV10", "starting_structure": "a calculated one from the Alexandria database"}, "ground_state": {"method": "r²SCAN+rVV10", "program": "our DFT code", "energy_above_hull_meV_per_atom": 0, "magnetic_order": "none"}, "notes_on_the_results": {"notes": ["A carrier is widely spread in the hybrid. In so small a cell its exchange with itself and the size correction then make its level too deep, so that isn't settled.", "As the Fermi level rises through the gap, the defect's charge goes from +1 to 0. (+1/0) isn't settled, and came out 1.74 eV above the valence-band top and 0.05 eV below the conduction-band bottom. No negative state was found to be stable in the gap.", "Counting from the valence-band top, the study from r²SCAN+rVV10's energies, in the same gap, has (+1/0) at 1.66 eV.", "At a charge of +1, with five unpaired electrons and 98% of the atoms' spin on one Mn, it has 4 Se at 2.57 Å, where Li had 4 Se at 2.62 Å. At a charge of 0, with four unpaired electrons and 92% of the atoms' spin on one Mn, it has 4 Se at 2.52 Å, where Li had 4 Se at 2.62 Å.", "In HSE06 some of the charge is in a band at a charge of +4, so that state is left out.", "At a charge of 0 a carrier has a wide orbital, which in so small a cell gains up to 0.11 eV too much by exchange with itself, so it may be bound that much less.", "At a charge of +4 at least one starting structure didn't settle, or rearranged the whole cell, and is left out. Where Mn has a partly filled d or f shell, its levels are less sure, since its structures and spins come from semilocal functionals, and a hybrid too can misplace such a shell. No run was made at a negative charge, since the search stops where PBEsol shows no level of the defect's own for more electrons, so such a state isn't ruled out."]}, "run_times": {"this_property": ["Our DFT code, r²SCAN single point, 2 runs (8 atoms): 10 s (75 k-points) and 16 s (192 k-points) on 4 vCPUs (Intel Xeon).", "Our DFT code, r²SCAN single point with band energies, 3 runs (8 atoms): from 10 s (75 k-points, bands at 10 k-points) to 20 s (75 k-points, bands at 59 k-points) on 4 vCPUs (Intel Xeon), summing to 47 s.", "Our DFT code, HSE06 single point with band energies (8 atoms, 5×5×5 k-mesh, bands at 1 k-point): 72 s on 16 vCPUs (Intel Xeon).", "Our DFT code, r²SCAN DFPT Γ-point phonons, permittivity and Born charges with their ground state (8 atoms, 5×5×5 k-mesh, further k-points of its own for the field's response): 17 s on 16 vCPUs (AMD EPYC).", "pydefect, finite-size charge corrections, 31 runs: 2 to 4 s each on 4 vCPUs, summing to 72 s.", "Its runs, timed or not, include those on the perfect crystal, and the semilocal search for the defect's structures."]}}